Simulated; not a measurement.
{"formula": "RhPtGa", "space_group": "Pnma", "property": "relaxed structure and formation energy", "method": {"name": "r²SCAN", "program": "our DFT code", "known_error": "On alloys and other crystals with few anions or none in our tests, it missed measured formation enthalpies by 0.05 eV per atom and volumes by 1.5% on average. Its competing phases and elements may have used any of our builds. Put on one zero, their energies agreed within 0.13 meV per atom in nine of ten, but about one magnetic run in fifty ended in another state."}, "notes": ["A learned potential took the relaxation's first steps, and DFT finished it. No distortion of lower symmetry was looked for, except any that an order of spins or orbitals brings, so the crystal may be unstable against one.", "The values with spin–orbit coupling rest on a further run, with no atom moved and the spins started along c. All the others leave it out. In our tests on six compounds, our DFT code and VASP differed by 0.01 eV per atom on average in the coupling's effect on the formation energy.", "The hull is built from a list of measured and predicted phases of these elements, in the same method. Most of those were relaxed by a learned potential and then loosely by DFT, which in a few left the potential's cell as it was.", "In our tests the cohesive energies of 22 transition metals missed by 0.4 eV per atom on average, and a compound carries its elements' errors in proportion.", "The states at the Fermi level are averaged over about 0.1 eV.", "The formation energy is relative to fcc Rh, fcc Pt and α-Ga.", "Our list of phases has no other structure of this formula, so none was compared."], "caution": "Some of these results are doubtful; see the notes after them.", "structure": {"cell": {"a": 5.44, "b": 4.054, "c": 7.778}, "sites": [["Rh", "4c", 0.0388, 0.25, 0.216], ["Pt", "4c", 0.1667, 0.25, 0.5682], ["Ga", "4c", 0.1893, 0.25, 0.8965]], "relaxed_in": "r²SCAN", "before_relaxation": {"source": "a guess, made by putting other elements into another crystal's structure, and relaxing or resizing it with learned potentials", "space_group": "Pnma", "cell": {"a": 5.429, "b": 4.056, "c": 7.774}, "sites": [["Rh", "4c", 0.0379, 0.25, 0.2147], ["Pt", "4c", 0.1671, 0.25, 0.5689], ["Ga", "4c", 0.1892, 0.25, 0.8972]]}}, "values": {"formation_energy_eV_per_atom": -0.548, "energy_above_hull_meV_per_atom": 0, "cohesive_energy_eV_per_atom": 5.2, "band_gap_eV": 0.0, "states_at_fermi_level_per_eV_per_atom": 0.51, "unenhanced_sommerfeld_coefficient_mJ_per_K2_per_mol_of_atoms": 1.2, "density_g_per_cm3": 14.24, "volume_Å3_per_atom": 14.29, "magnetic_order": "ferromagnetic", "kind_of_order_is_decided_in_this_method": true, "net_moment_μB_per_formula_unit": 0.32, "formation_energy_with_spin_orbit_eV_per_atom": -0.531, "band_gap_with_spin_orbit_eV": 0.0, "states_at_fermi_level_with_spin_orbit_per_eV_per_atom": 0.61, "dimensions_of_bonding": 3, "is_polar": false, "nearest_neighbours_Å": {"Rh–Ga": 2.53, "Pt–Ga": 2.55}, "neighbours": {"Rh": "5 Ga (2 at 2.53, 1 at 2.62 and 2 at 2.88 Å), 2 Rh at 2.77 Å and 6 Pt (3 at 2.83, 2 at 2.86 and 1 at 3.00 Å)", "Pt": "5 Ga at 2.55 to 2.86 Å, 6 Rh (3 at 2.83, 2 at 2.86 and 1 at 3.00 Å) and 2 Pt at 2.92 Å", "Ga": "5 Rh (2 at 2.53, 1 at 2.62 and 2 at 2.88 Å) and 5 Pt at 2.55 to 2.86 Å"}, "shortest_distances_of_other_pairs_Å": {"Ga–Ga": 3.31}, "lowest_mixture_of_other_formulas": [{"formula": "Rh3PtGa2", "space_group": "Pmc2_1", "share_of_atoms": 0.5, "formation_energy_eV_per_atom": -0.518, "structure_is_from": "Alexandria"}, {"formula": "Pt3Ga", "space_group": "P4/mbm", "share_of_atoms": 0.333, "formation_energy_eV_per_atom": -0.48, "structure_is_from": "the Materials Project"}, {"formula": "RhGa", "space_group": "Pm-3m", "share_of_atoms": 0.167, "formation_energy_eV_per_atom": -0.727, "structure_is_from": "the Materials Project"}], "energy_above_that_mixture_meV_per_atom": -8}, "notes_on_the_results": {"notes": ["The relaxed crystal is itself among the listed phases, one built by analogy with a form of PdPtGa.", "DFT often gives a metal weak moments that the real one lacks, so this one's may not be real."]}, "run_times": {"relaxation_and_ground_state": ["The learned potential PET-MAD, first guess at the structure, which DFT may not use (12 atoms): 12 s on 4 vCPUs (Intel Xeon).", "Our DFT code, r²SCAN single point, 7 runs (12 atoms): from 11 s (210 k-points, light settings) to 62 s (210 k-points, spin-polarised, light settings) on 4 vCPUs (AMD EPYC), summing to 3.6 min.", "Our DFT code, r²SCAN single point, 5 runs: from 14 s (12 atoms, 540 k-points) to 54 s (24 atoms, 112 k-points, spin-polarised, light settings) on 16 vCPUs (AMD EPYC), summing to 2.6 min.", "Our DFT code, r²SCAN relaxation (12 atoms, 240 k-points, spin-polarised, 4 steps): 18 s on 16 vCPUs (AMD EPYC).", "Our DFT code, r²SCAN single point with band energies (12 atoms, 540 k-points, bands at 240 k-points, spin-polarised): 30 s on 16 vCPUs (AMD EPYC).", "Our DFT code, r²SCAN single point with density of states (12 atoms, 108 k-points, 864-point k-mesh for the density of states, spin-polarised): 20 s on 16 vCPUs (AMD EPYC).", "Our DFT code, r²SCAN+SOC single point with density of states (12 atoms, 108 k-points, 864-point k-mesh for the density of states): 51 s on 16 vCPUs (AMD EPYC).", "Together these used 88 vCPU-minutes."]}}